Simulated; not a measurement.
{"formula": "Y6SnSe2S3", "space_group": "C2/m", "property": "Mössbauer parameters", "of": {"nucleus": "119Sn"}, "method": {"name": "r²SCAN", "program": "dft", "known_error": "In our tests its isomer shifts missed 27 measured ones by 0.12 mm/s on average, and its splittings were typically a quarter off, and too large for tin(II)."}, "notes": ["The parameters are for atoms at rest. Velocities are for the γ ray of 23.87 keV. The splitting has the sign of eQVzz, for the excited level's tabulated quadrupole moment Q of −132 mb (Stone, IAEA, INDC(NDS)-0833, 2021).", "The isomer shift is against CaSnO₃ or SnO₂, from the density at the nucleus by a straight line that is fitted to the measured shifts of 27 sites. How well it ranks similar crystals hasn't been tested.", "Spin–orbit coupling is left out, which can move the gradients at and beside Sn. In our tests it moved some heavy elements' by next to nothing, and Bi's in Bi₂Se₃ by over half."], "values": {"sites": {"Sn": {"isomer_shift_mm_per_s": 1.91, "quadrupole_splitting_mm_per_s": -0.33, "Vzz_1e21_V_per_m2": 3.9, "asymmetry": 0.3, "Vzz_axis": "along b"}}}, "structure": {"cell": {"a": 17.712, "b": 4.03, "c": 8.15, "beta": 103.65}, "sites": [["Y", "4i", 0.1611, 0, 0.5941], ["Y", "4i", 0.1715, 0, 0.0704], ["Y", "4i", 0.4969, 0, 0.2646], ["Sn", "2a", 0, 0, 0], ["Se", "4i", 0.3301, 0, 0.6624], ["S", "2c", 0, 0, 0.5], ["S", "4i", 0.3328, 0, 0.1702]], "relaxed_in": "r²SCAN", "starting_structure": "a calculated one from the Alexandria database"}, "ground_state": {"method": "r²SCAN", "program": "dft", "energy_above_hull_meV_per_atom": 38, "magnetic_order": "none"}, "notes_on_the_results": {"notes": ["By Löwdin's projections, Sn's valence shell holds 1.34 s and 3.35 p electrons, of which the p orbital along the axis of Vzz holds 1.06 electrons, and the two across it 1.14 each on average. These counts move charge from anions to cations, so they compare only between sites with like neighbours, and to about 0.03 electron. In our tests an imbalance of under 0.2 electron followed the gradient poorly. In a few test crystals an s electron was worth about +3.6 mm/s of shift, and a p electron −0.4."]}, "run_times": {"this_property": ["r²SCAN single point with electric field gradients, 2 runs (12 atoms): 11 s (288 k-points) and 24 s (756 k-points) on 16 vCPUs (AMD EPYC).", "r²SCAN single point (12 atoms, 288 k-points): 15 s on 16 vCPUs (AMD EPYC).", "Together these used 13 vCPU-minutes."]}}